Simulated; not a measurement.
{"material": "amorphous Si₅₅C₄₅ at 2.680 g/cm³", "family": "covalent amorphous films", "design": {"base": "C", "second": "Si", "second_percent": 55, "third": null, "third_percent": 0, "fourth": null, "fourth_percent": 0, "packing": 105}, "nominal_atomic_percent": {"C": 45.0, "Si": 55.0}, "method": "One cell of this glass, which learned potentials quenched from the melt and DFT then relaxed. One cell's values scatter about the glass's. Springs hindered gas molecules from forming while it was hot, and where there is Si they also hinder any O from bonding to C or H. The density is an input. So fast a quench leaves far more dangling bonds than a real film has, and the composition may really crystallise or unmix. VASP then calculated the cells in r²SCAN+rVV10 at one k-point, without spin. A cell counts as relaxed if no force is over 0.15 eV/Å. A learned potential proposes how the ions follow a strain or a field, and directions in which it slides are pinned. That can leave one cell's modulus a fifth too high. The moduli are Voigt's averages, an upper bound. Neighbours are counted within 0.4 Å of the sum of their covalent radii but not across four-membered rings, and their means are over the atoms other than hydrogen. The mean bond length averages each kind of bond's median, and leaves out bonds to hydrogen. The formation energy is from the elements' crystals and molecules, whose runs had their own cutoff and k-meshes, with no correction. The electrons' responses are plain r²SCAN's. The spectrum is of independent electrons on a finer mesh, with the empty bands raised by HSE06's shift. The index is at 633 nm, from ε∞ in a finite field, with that spectrum's dispersion. A defect's absorption can pull a cell's index below √ε∞.", "check_against_measurements": {"summary": "Against measurements on deposited films, at their measured densities, this method's mean error, and its root-mean-square error in a change, were: Young's modulus 15% high and 31% (9 cases, and 4 with no value); index 31% high and 76% (10 cases, and 7 with no value); dielectric constant κ 4% low and 23% (13 cases, and 1 with no value). Over amorphous materials of all sorts, they were 1% high and 2% for 50 bond lengths, and 1% high and 13% for 53 coordination numbers. The index did no better than predicting no change. No formation energy or thermal conductivity was compared.", "properties": {"Young's modulus": {"bar": "missed, with an error in a change of 31%, against a bar of 22% and 143% for predicting no change", "least_change_taken_as_resolved": "37%"}, "dielectric constant κ": {"bar": "missed, with an error in a change of 23%, against a bar of 15% and 40% for predicting no change", "least_change_taken_as_resolved": "27%"}, "mean bond length": {"bar": "missed, with an error in a change of 2.7% among films, against a bar of 2% and 22% for predicting no change", "least_change_taken_as_resolved": "4%"}, "mean coordination number": {"bar": "missed, with an error in a change of 13% (15% among films), against a bar of 10% and 69% for predicting no change", "least_change_taken_as_resolved": "17%"}}, "failed": {"refractive index": "an error in a change of 76%, against a bar of 3.5% and 18% for predicting no change"}}, "atoms_in_the_cell": {"C": 45, "Si": 55}, "density_g_per_cm3": 2.68, "youngs_modulus_gpa": 248.018, "mean_coordination": 3.94, "mean_bond_length_angstrom": 1.986, "formation_energy_ev_per_atom": 0.236, "pressure_gpa": -10.887, "bulk_modulus_gpa": 107.474, "shear_modulus_gpa": 111.181, "failures": [], "structure_from_the_learned_potential": {"cubic_cell_side_angstrom": 10.891, "positions_angstrom": {"C": [[8.039, 3.255, 8.23], [0.834, 4.183, 3.651], [1.261, 1.286, 1.539], [6.61, 4.794, 2.956], [5.399, 1.289, 8.939], [5.601, 10.734, 1.116], [3.268, 8.193, 1.542], [1.245, 6.281, 9.232], [3.676, 5.958, 3.651], [10.057, 0.48, 3.92], [9.396, 3.147, 2.203], [8.147, 8.999, 7.676], [0.451, 8.558, 0.847], [1.819, 9.848, 3.799], [4.702, 8.416, 4.536], [2.754, 1.911, 1.388], [10.281, 8.418, 9.046], [2.172, 9.007, 8.635], [6.942, 2.902, 0.293], [7.918, 7.06, 4.763], [4.4, 6.886, 9.466], [9.83, 1.796, 10.281], [4.266, 4.822, 0.916], [7.195, 1.821, 3.328], [9.377, 4.928, 10.163], [9.797, 9.154, 5.304], [1.117, 3.821, 0.169], [3.482, 4.094, 8.06], [8.265, 9.315, 0.228], [8.803, 6.836, 1.814], [5.607, 5.521, 5.816], [2.993, 6.667, 6.725], [5.715, 2.579, 6.313], [2.084, 1.245, 9.204], [4.468, 0.748, 4.022], [9.318, 6.098, 7.392], [0.618, 7.282, 3.676], [5.8, 7.492, 1.536], [8.518, 3.861, 5.275], [3.516, 10.848, 6.59], [0.014, 0.312, 7.448], [7.903, 0.794, 6.271], [2.561, 2.628, 5.775], [0.252, 3.584, 7.943], [7.197, 9.718, 3.222]], "Si": [[1.793, 5.822, 3.554], [4.402, 7.602, 2.878], [4.291, 6.784, 0.478], [0.941, 4.965, 1.644], [0.984, 0.604, 3.32], [1.541, 8.465, 2.282], [9.588, 8.604, 1.368], [0.213, 1.791, 8.717], [7.414, 3.253, 2.107], [6.614, 8.661, 4.657], [1.978, 10.745, 7.851], [10.865, 6.988, 7.974], [4.23, 6.638, 5.401], [2.994, 3.446, 0.318], [4.128, 1.605, 5.759], [1.784, 2.649, 4.17], [8.252, 6.019, 9.003], [2.316, 0.562, 0.148], [7.032, 6.126, 1.643], [9.224, 4.147, 7.089], [8.988, 1.625, 3.11], [0.737, 8.708, 4.919], [8.453, 8.263, 9.493], [0.929, 8.178, 9.987], [5.967, 4.518, 0.059], [3.576, 10.056, 4.708], [6.968, 10.035, 6.64], [4.964, 10.508, 7.829], [9.51, 6.627, 3.565], [6.737, 9.208, 1.398], [9.124, 9.689, 3.52], [5.136, 4.273, 7.017], [9.838, 4.266, 3.785], [6.35, 1.082, 10.622], [3.706, 2.207, 2.958], [7.127, 5.322, 4.803], [6.829, 1.976, 7.702], [1.781, 7.989, 6.926], [5.915, 5.627, 8.922], [4.648, 4.54, 2.777], [3.93, 9.778, 0.535], [6.044, 0.369, 2.999], [4.006, 8.789, 9.201], [7.299, 2.281, 5.213], [8.607, 0.187, 10.204], [3.676, 2.476, 9.183], [9.788, 5.643, 0.908], [8.775, 7.733, 6.324], [1.99, 3.596, 7.1], [3.021, 5.971, 8.433], [8.515, 3.199, 9.987], [0.341, 4.697, 9.579], [9.725, 0.125, 5.875], [9.677, 10.012, 8.346], [10.821, 2.458, 0.854]]}}, "structure_relaxed_by_dft": {"cubic_cell_side_angstrom": 10.891, "positions_angstrom": {"C": [[7.979, 3.293, 8.269], [0.821, 4.16, 3.641], [1.376, 1.255, 1.576], [6.497, 4.86, 3.038], [5.397, 1.299, 8.917], [5.619, 10.723, 1.096], [3.259, 8.195, 1.565], [1.245, 6.279, 9.279], [3.675, 5.954, 3.694], [10.047, 0.59, 3.823], [9.147, 3.561, 2.261], [8.157, 9.01, 7.682], [0.453, 8.597, 0.844], [1.81, 9.847, 3.807], [4.691, 8.389, 4.58], [2.843, 1.892, 1.342], [10.29, 8.426, 9.057], [2.168, 8.983, 8.606], [6.917, 2.907, 0.309], [7.895, 7.063, 4.826], [4.419, 6.933, 9.428], [9.844, 1.746, 10.266], [4.269, 4.865, 0.881], [7.219, 1.834, 3.297], [9.383, 4.855, 10.224], [9.792, 9.203, 5.272], [1.192, 3.78, 0.12], [3.526, 4.075, 8.129], [8.269, 9.285, 0.239], [8.822, 6.706, 1.838], [5.562, 5.487, 6.088], [2.847, 6.491, 6.713], [5.697, 2.484, 6.222], [2.109, 1.22, 9.196], [4.487, 0.706, 3.982], [9.33, 6.091, 7.419], [0.586, 7.285, 3.699], [5.784, 7.506, 1.543], [8.47, 3.855, 5.337], [3.473, 10.841, 6.56], [0.019, 0.318, 7.409], [7.907, 0.795, 6.269], [2.905, 2.976, 5.735], [0.258, 3.594, 7.924], [7.21, 9.706, 3.213]], "Si": [[1.785, 5.837, 3.533], [4.398, 7.595, 2.901], [4.288, 6.807, 0.471], [0.942, 4.863, 1.689], [1.03, 0.641, 3.381], [1.518, 8.498, 2.287], [9.596, 8.496, 1.352], [0.259, 1.791, 8.646], [7.245, 3.332, 2.176], [6.619, 8.665, 4.666], [1.972, 10.718, 7.843], [10.866, 6.991, 7.989], [4.192, 6.612, 5.444], [3.071, 3.449, 0.281], [4.173, 1.495, 5.709], [1.94, 2.74, 4.149], [8.301, 6.004, 9.06], [2.397, 0.528, 0.136], [7.005, 6.14, 1.693], [9.204, 4.142, 7.13], [9.043, 1.891, 3.059], [0.728, 8.724, 4.92], [8.475, 8.251, 9.51], [0.935, 8.17, 10.002], [5.955, 4.536, 10.856], [3.558, 10.026, 4.692], [6.978, 10.046, 6.629], [4.967, 10.528, 7.811], [9.497, 6.652, 3.614], [6.741, 9.196, 1.4], [9.126, 9.73, 3.479], [4.576, 3.963, 6.494], [9.82, 4.325, 3.957], [6.351, 1.08, 10.617], [3.787, 2.204, 2.905], [7.081, 5.312, 4.917], [6.784, 2.04, 7.697], [1.725, 7.942, 6.916], [5.934, 5.784, 8.827], [4.617, 4.564, 2.755], [3.968, 9.75, 0.546], [6.081, 0.354, 2.987], [3.998, 8.815, 9.181], [7.304, 2.237, 5.198], [8.621, 0.152, 10.208], [3.712, 2.454, 9.17], [9.64, 5.178, 1.162], [8.786, 7.758, 6.348], [1.998, 3.801, 7.092], [3.021, 5.94, 8.484], [8.513, 3.174, 10.003], [0.327, 4.699, 9.598], [9.711, 0.16, 5.841], [9.687, 10.001, 8.334], [0.214, 2.276, 0.6]]}}, "run_times": ["melt and quenches on learned NEPs in LAMMPS, and an anneal on PET-MAD-S 1.6, 6 runs (100 atoms): 3,962 to 5,301 s each on 4 vCPUs (AMD EPYC).", "r²SCAN+rVV10 relaxation in VASP, 6 runs (100 atoms): 274 to 1,040 s each on 16 vCPUs (AMD EPYC, Intel Xeon).", "r²SCAN response to a field in VASP, 3 runs (100 atoms): 1,389 to 1,871 s each on 16 vCPUs (AMD EPYC).", "r²SCAN+rVV10 force constants in VASP, 3 runs (100 atoms): 301 to 545 s each on 16 vCPUs (AMD EPYC, Intel Xeon).", "r²SCAN+rVV10 elastic constants in VASP, 6 runs (100 atoms): 527 to 975 s each on 16 vCPUs (AMD EPYC, Intel Xeon).", "HSE06 levels in VASP, 4 runs (100 atoms): 59 to 127 s each on 16 vCPUs (AMD EPYC, Intel Xeon).", "r²SCAN optical spectrum in VASP, 4 runs (100 atoms): 261 to 463 s each on 16 vCPUs (AMD EPYC, Intel Xeon).", "r²SCAN response to a field in VASP, with no result: 72 s on 16 vCPUs (AMD EPYC)."]}